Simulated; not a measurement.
{"formula": "C4H5EuN2O7S", "space_group": "P2_1/c", "property": "magnetic ground state among collinear orders", "method": {"name": "r²SCAN+rVV10", "program": "dft", "known_error": "On compounds whose moments are Eu's in our tests, it told rightly whether a magnet has a net moment or is an antiferromagnet in 40 of 65, gave a net moment to 25 of the 51 antiferromagnets, and gave moments to all 6 that have no magnetic order. Its competing phases and elements may have used any of our builds. Put on one zero, their energies agreed within 0.13 meV per atom in nine of ten, but about one magnetic run in fifty ended in another state."}, "notes": ["The moments are spins alone, and a site's is that within a sphere whose radius is about 0.4 of its atom's shortest bond.", "The polarisation is averaged over about 0.1 eV.", "r²SCAN can make the volume of a compound of divalent Eu 5% too small. It also binds trivalent Eu too weakly, by about 0.6 eV for each Eu atom beyond its usual error, in our test against measurement."], "caution": "Some of these results are doubtful; see the notes after them.", "values": {"magnetic_order": "ferromagnetic", "kind_of_order_is_decided_in_this_method": false, "net_moment_μB_per_formula_unit": 6.01, "magnetisation_T": 0.33, "site_moments_μB": {"Eu": 5.98}, "spin_polarisation_at_fermi_level_percent": 72, "list_of_orders": [{"order": "parallel spins", "energy_meV_per_magnetic_atom": 0}, {"order": "spins opposed in none of the Eu–Eu pairs at 4.14 Å, none at 6.25 Å and all at 7.95 Å", "energy_meV_per_magnetic_atom": 0.1}, {"order": "spins opposed in none of the Eu–Eu pairs at 4.14 Å, all at 6.25 Å and all at 7.95 Å", "energy_meV_per_magnetic_atom": 0.5}, {"order": "spins opposed in none of the Eu–Eu pairs at 4.14 Å, all at 6.25 Å and none at 7.95 Å", "energy_meV_per_magnetic_atom": 0.6}, {"order": "spins opposed in all of the Eu–Eu pairs at 4.14 Å, none at 6.25 Å and none at 7.95 Å", "energy_meV_per_magnetic_atom": 0.7}]}, "structure": {"cell": {"a": 11.147, "b": 6.498, "c": 12.144, "beta": 107.96}, "sites": [["Eu", "4e", 0.1623, 0.1359, 0.1064], ["C", "4e", 0.2798, 0.2223, 0.8924], ["C", "4e", 0.3937, 0.2318, 0.9932], ["C", "4e", 0.4813, 0.7382, -0.0032], ["C", "4e", 0.4954, 0.2232, 0.1754], ["O", "4e", 0.0434, 0.0154, 0.2282], ["O", "4e", 0.0531, 0.6799, 0.5077], ["O", "4e", 0.1304, 0.0062, 0.6003], ["O", "4e", 0.1808, 0.1571, 0.912], ["O", "4e", 0.2005, 0.6174, 0.9419], ["O", "4e", 0.2632, 0.7029, 0.6274], ["O", "4e", 0.2869, 0.222, 0.2955], ["N", "4e", 0.3811, 0.2083, 0.1015], ["N", "4e", 0.4192, 0.7456, 0.8813], ["H", "4e", 0.0347, 0.0622, 0.8059], ["H", "4e", 0.0823, 0.5305, 0.8077], ["H", "4e", 0.325, 0.7257, 0.8455], ["H", "4e", 0.4308, 0.7166, 0.0585], ["H", "4e", 0.4799, 0.7137, 0.2321], ["S", "4e", 0.1632, 0.6748, 0.0427]], "relaxed_in": "r²SCAN+rVV10", "starting_structure": "a measured one from the Crystallography Open Database"}, "ground_state": {"method": "r²SCAN+rVV10", "program": "dft", "energy_above_hull_meV_per_atom": 100}, "notes_on_the_results": {"notes": ["By their coarse meshes of k-points, the list's energies can be several meV off.", "Its Eu has a moment of about 6 μB, which marks it as trivalent, or nearly so. The real trivalent ion has no moment in its ground state, since its orbital moment, which is left out here, cancels its spin. r²SCAN+rVV10 also puts its one empty majority-spin 4f level at or just above the Fermi level, which closes any real gap or makes it far too narrow.", "The magnetic order is undecided, since the lowest states are too close to rank with confidence. One of them has opposed spins and no net moment, and the values are for another.", "This is the lowest state found from 11 collinear starts. The list's distances and energies, per Eu, are from rougher runs with fewer k-points, on the structure relaxed from parallel spins. With the full k-points, and relaxed only where that promised a gain, the best other state lies 0.1 meV per Eu higher. The list leaves out further states, from +0.6 up.", "The ground state's Fermi level lies about 0.2 eV below a gap of about 3.7 eV, with 4 holes between them for every 80 atoms. A functional without exact exchange, or a high symmetry, can spread out a carrier that the real crystal traps. The minority spin has a gap of 3.91 eV, with the Fermi level within 0.05 eV of its lower edge. r²SCAN puts europium's filled 4f states too high, which often closes a gap, and then makes its magnetic order and spin polarisation unreliable. In that functional the crystal's electrons nearly fill whole bands, so the real one may well be a semiconductor.", "r²SCAN+rVV10 can choose the wrong magnetic order in a metal."]}}